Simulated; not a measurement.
{"formula": "Ba2ScTaO6", "space_group": "Fm-3m", "property": "point defect", "of": {"defect": "Ti on Ta's site"}, "method": {"name": "HSE06 supercell at one k-point, with the atoms held where r²SCAN left them after a search in PBEsol, and corrected for its size", "program": "VASP 6.6.1, with our DFT code for the band gap and the permittivities, and pydefect 0.10.1 for the correction", "known_error": "Only two deep acceptors' levels were checked, which were 0.06 and 0.13 eV deeper than measured; it binds localised holes less deeply than our study in r²SCAN, by up to 2 eV in the widest gaps."}, "notes": ["This Ti has no valence electron left to give once the defect's charge is −1, so at +1 the further holes are on the host's atoms. Only the nearest neighbours are listed, so longer bonds may be left out.", "In such a compound of Ta, HSE06's gap may be too wide as well as too narrow, and the levels' depths err with it.", "The remaining notes are on the crystal's structure and ground state.", "In a wide-gap oxide of Ti, V, Nb, Ta, Mo or W, the gap in r²SCAN is typically 0 to 15% below the measured edge of absorption, by our tests."], "caution": "Some of these results are doubtful; see the notes after them.", "structure": {"cell": {"a": 8.237}, "sites": [["Ba", "8c", 0.25, 0.25, 0.25], ["Sc", "4a", 0, 0, 0], ["Ta", "4b", 0.5, 0.5, 0.5], ["O", "24e", 0.2574, 0, 0]], "relaxed_in": "r²SCAN", "starting_structure": "a calculated one from the Materials Project"}, "values": {"host_band_gap_eV": 4.66, "stable_charges": [1, -1, -2], "transition_levels": [{"charges": "+1/-1", "above_valence_band_eV": 0.77, "below_conduction_band_eV": 3.89}, {"charges": "-1/-2", "above_valence_band_eV": 4.58, "below_conduction_band_eV": 0.08}]}, "ground_state": {"method": "r²SCAN", "program": "our DFT code", "energy_above_hull_meV_per_atom": 0, "magnetic_order": "none"}, "notes_on_the_results": {"notes": ["Charges from +3 to −2 were calculated, in a supercell of 60 atoms whose images lie 10.1 Å apart. There, at one mean-value k-point, away from Γ, VASP relaxed 18 defect structures with PBEsol, and then, with r²SCAN, the best at each charge that the defect held. A relaxation stops, often at its first step in the second functional, once it is predicted to gain under 4 meV more in the first or 8 meV in the second, and that gain is counted. One that runs out of steps may have up to 50 meV left. The size correction (after Kumagai and Oba) uses a static permittivity of 38.", "VASP then ran HSE06 on four of the defect's structures and on the perfect cell, with the atoms held. Those are the states that were stable in r²SCAN or might become so, with any other spin that lay lowest in PBEsol but that neither of the two could hold, and the hybrid hasn't tested any other charge. The valence-band top is the perfect cell's highest level, moved by r²SCAN's step from its k-point to the true top, and the gap of 4.7 eV is HSE06's by our DFT code. These values leave out spin–orbit coupling, which narrows the ground state's gap by 0.07 eV.", "As the Fermi level rises through the gap, the defect's charge goes from +1 to −1, then −2. (+1/−1) lies 0.77 eV above the valence-band top and 3.89 eV below the conduction-band bottom. It takes more than one electron at once (negative U), and there the charge 0 lies 0.17 eV higher. (−1/−2) lies 4.58 eV above the valence-band top and 0.08 eV below the conduction-band bottom.", "Counting from the valence-band top, the study from r²SCAN's energies, in the same gap, has (+1/0) unsettled at 0.49 eV; (0/−1) at 0.77 eV; (−1/−2) at 4.55 eV. That study's energy at a charge of 0 isn't plain r²SCAN's, whose self-interaction tends to spread a carrier. The trapped hole's energy is taken from its orbital, as calculated in the same structure without that carrier.", "At a charge of −1, it has 6 O at 2.00 Å, where Ta had 6 O at 2.00 Å. At a charge of −2, with one unpaired electron and 83% of the atoms' spin on one Ti, it has 6 O at 2.02 to 2.05 Å, where Ta had 6 O at 2.00 Å. At a charge of +1, it has 6 O at 1.84 to 2.05 Å, where Ta had 6 O at 2.00 Å, and lies 0.3 Å off the site, and 2 O atoms have moved 0.6 to 0.7 Å off their sites, and two O have formed a bond of 1.52 Å.", "At a charge of −2, HSE06 leaves a force of 1.2 eV/Å, net of any in the perfect cell, on an atom, so that state might gain up to some tenths of an eV by relaxing. With self-interaction taken out, the study in r²SCAN traps a hole 0.77 eV from the valence-band top, at a charge of 0. Methods can differ by half an eV or more on such a carrier, even on one structure.", "Where Ti has a partly filled d or f shell, its levels are less sure, since its structures and spins come from semilocal functionals, and a hybrid too can misplace such a shell. That near the conduction-band bottom, and at so high a charge, (−1/−2) may not lie in the gap at all, given the error of the correction for the cell's size."]}, "run_times": {"this_property": ["Our DFT code, HSE06 single point (10 atoms, 4×4×4 k-mesh): 11 s on 16 vCPUs (AMD EPYC).", "Our DFT code, r²SCAN single point with band energies (10 atoms, 5×5×5 k-mesh, bands at 4 k-points): 7 s on 4 vCPUs (AMD EPYC).", "Our DFT code, r²SCAN DFPT Γ-point phonons, permittivity and Born charges with their ground state (10 atoms, 4×4×4 k-mesh, further k-points of its own for the field's response): 33 s on 4 vCPUs (AMD EPYC).", "pydefect, finite-size charge corrections, 28 runs: 2 to 5 s each on 4 vCPUs, summing to 77 s.", "Its runs, timed or not, include those on the perfect crystal, and the semilocal search for the defect's structures."]}}